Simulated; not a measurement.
{"formula": "InGaSe3", "space_group": "Cmc2_1", "property": "infrared spectrum", "method": {"name": "r²SCAN+rVV10, from the harmonic vibrations at Γ and the Born charges, with the response to a field in r²SCAN", "program": "dft", "known_error": "In our tests of r²SCAN on 200 measured infrared and Raman lines of 41 crystals, half of the frequencies were within 1.6% and nine in ten within 7%, soft ones worst, but no intensity was compared with a measurement."}, "notes": ["By symmetry, the optical modes are 5A2, seen in Raman spectra alone; and 9A1 + 4B1 + 9B2, seen in both Raman and infrared spectra.", "The lines are at their harmonic, transverse frequencies. Stability away from Γ wasn't calculated. Only some are described one by one, mostly the strongest. Intensities are areas, averaged over directions and for a mole of the formula as it's written. A relative one has the largest as 100, and is null where symmetry forbids the line. Brackets give the direction of the field that is absorbed. Only the main shares of the kinetic energy are given. A line with no motion named may still stretch bonds.", "The remaining notes are on the crystal's structure and ground state.", "The gap in r²SCAN+rVV10 is typically 20 to 30% too narrow, by our tests."], "structure": {"cell": {"a": 3.928, "b": 20.227, "c": 6.449}, "sites": [["In", "4a", 0, 0.1654, 0], ["Ga", "4a", 0, 0.383, 0.0587], ["Se", "4a", 0, 0.0632, 0.7089], ["Se", "4a", 0, 0.2778, 0.2459], ["Se", "4a", 0, 0.3993, 0.6953]], "relaxed_in": "r²SCAN+rVV10", "starting_structure": "a calculated one from the Alexandria database"}, "values": {"infrared_active_lines": 22, "strongest_line_cm-1": 173, "its_intensity_km_per_mol": 227, "total_intensity_km_per_mol": 1094, "highest_polar_longitudinal_frequency_cm-1": 293, "lines": [{"frequency_cm-1": 32, "symmetry": "A2", "relative_intensity": null, "raman_active": true, "kinetic_energy": "Se 46%, In 41%"}, {"frequency_cm-1": 106, "symmetry": "B1 (∥ a)", "relative_intensity": 15, "raman_active": true, "kinetic_energy": "Se 92%"}, {"frequency_cm-1": 150, "symmetry": "A1 (∥ c)", "relative_intensity": 76, "raman_active": true, "kinetic_energy": "Se 66%, In 28%"}, {"frequency_cm-1": 173, "symmetry": "B1 (∥ a)", "relative_intensity": 100, "raman_active": true, "kinetic_energy": "Se 57%, In 41%"}, {"frequency_cm-1": 184, "symmetry": "A1 (∥ c)", "relative_intensity": 21, "raman_active": true, "kinetic_energy": "Se 75%, In 17%"}, {"frequency_cm-1": 206, "symmetry": "B2 (∥ b)", "relative_intensity": 17, "raman_active": true, "kinetic_energy": "Se 78%, In 20%"}, {"frequency_cm-1": 215, "symmetry": "B1 (∥ a)", "relative_intensity": 77, "raman_active": true, "kinetic_energy": "Se 52%, Ga 48%", "motion": "stretches Ga–Se"}, {"frequency_cm-1": 239, "symmetry": "B2 (∥ b)", "relative_intensity": 45, "raman_active": true, "kinetic_energy": "Ga 51%, Se 44%", "motion": "stretches Ga–Se"}, {"frequency_cm-1": 273, "symmetry": "A1 (∥ c)", "relative_intensity": 78, "raman_active": true, "kinetic_energy": "Ga 59%, Se 41%", "motion": "stretches Ga–Se"}, {"frequency_cm-1": 277, "symmetry": "B2 (∥ b)", "relative_intensity": 2, "raman_active": true, "kinetic_energy": "Ga 62%, Se 36%", "motion": "stretches Ga–Se"}], "all_absorbing_lines_cm-1": [43, 56, 75, 79, 83, 89, 106, 116, 121, 142, 150, 171, 173, 182, 184, 206, 207, 215, 239, 248, 273, 277], "their_relative_intensities": [0, 0, 1, 1, 1, 11, 15, 9, 2, 7, 76, 3, 100, 1, 21, 17, 10, 77, 45, 7, 78, 2]}, "ground_state": {"method": "r²SCAN+rVV10", "program": "dft", "energy_above_hull_meV_per_atom": 0, "magnetic_order": "none"}, "notes_on_the_results": {"notes": ["The Born charges, as means over directions and each element's atoms, are 3.50 for In, 2.46 for Ga and −1.99 for Se."]}, "run_times": {"this_property": ["r²SCAN+rVV10 finite-difference Γ-point phonons with their ground state (10 atoms, 60 k-points): 10 min on 16 vCPUs (AMD EPYC).", "r²SCAN DFPT permittivity and Born charges with their ground state (10 atoms, 60 k-points, 512-point k-mesh for the field's response in a reduced basis): 5.2 min on 16 vCPUs (Intel Xeon).", "Together these used 4.1 vCPU-hours."]}}